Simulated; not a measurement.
{"formula": "BaYPt2", "space_group": "P4/mmm", "property": "Bader charges", "method": {"name": "r²SCAN, with Bader's analysis of the density", "program": "our DFT code", "known_error": "In our tests on over 100 crystals, our DFT code's and VASP's mean charges of an element differed by 0.01 e in the median, and by about 0.3 e at most, in perchlorates, where our DFT code's match a calculation with all the electrons."}, "notes": ["A Bader charge is not an oxidation state: in a salt it's usually smaller, and in an alloy it also counts how the atoms share the space.", "Our own script averages the atoms' charges, and gives any maximum of the density on a bond between two like atoms of a non-metal or metalloid to those atoms.", "Electrons between the atoms, as in an electride, count as an atom's unless the density has a maximum there.", "The values leave out spin–orbit coupling."], "structure": {"cell": {"a": 3.605, "c": 7.506}, "sites": [["Ba", "1a", 0, 0, 0], ["Y", "1b", 0, 0, 0.5], ["Pt", "2h", 0.5, 0.5, 0.2996]], "relaxed_in": "r²SCAN", "starting_structure": "a calculated one from the Alexandria database"}, "values": {"mean_charges_e": {"Ba": 1.18, "Y": 1.78, "Pt": -1.48}, "mean_basin_volumes_Å3": {"Ba": 24.8, "Y": 14.3, "Pt": 29.2}}, "ground_state": {"method": "r²SCAN", "program": "our DFT code", "energy_above_hull_meV_per_atom": 74, "magnetic_order": "none"}, "run_times": {"this_property": ["Our DFT code, r²SCAN single point with Bader charges (4 atoms, 2,028 k-points): 12 s on 4 vCPUs (AMD EPYC)."]}}